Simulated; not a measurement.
{"formula": "PmRhTe", "space_group": "F-43m", "property": "refractive index and optical absorption", "method": {"name": "r²SCAN by independent particles, moved to HSE06's gap, without excitons, local fields, phonons or spin–orbit coupling", "program": "our DFT code", "known_error": "We have no test with 4f electrons held in the core, and in our tests on 54 other crystals with direct gaps over 1.2 eV, it missed the refractive index measured below the gap by 3% on average."}, "notes": ["The 4f electrons of Pm are held in the core, so every transition from or to them is missing, and the real crystal can absorb light below these onsets.", "The onsets share the error of HSE06's gap. In our tests on 13 compounds of Ru, Rh or Os without moments, to which it gave under 2.3 eV, HSE06's gap was always wider than the measured one, by 0.35 eV on average.", "The remaining notes are on the crystal's structure and ground state.", "Pm is calculated as trivalent, with its 4f electrons held in the core, so their moment and levels are left out. Its PAW file is pslibrary's, regenerated with an added f projector that was set by agreement with VASP.", "The ground state's values with spin–orbit coupling are our DFT code's without it, plus the changes that VASP finds in r²SCAN, since our DFT code can't add it with our PAW files that hold 4f electrons in the core."], "caution": "Some of these results are doubtful; see the notes after them.", "structure": {"cell": {"a": 6.608}, "sites": [["Pm", "4a", 0, 0, 0], ["Rh", "4c", 0.25, 0.25, 0.25], ["Te", "4b", 0.5, 0.5, 0.5]], "relaxed_in": "r²SCAN", "starting_structure": "a calculated one from the Alexandria database"}, "values": {"refractive_index_at_long_wavelengths": 3.73, "electronic_permittivity": 13.9, "refractive_index_at_589_nm": 4.31, "abbe_number": null, "onset_of_direct_absorption_at_1_per_μm_eV": 1.25, "onset_above_band_gap_eV": 0.06, "onset_of_direct_absorption_at_10_per_μm_eV": 1.63, "direct_absorption_at_589_nm_per_μm": 21, "efficiency_of_an_ideal_solar_cell_0.5_μm_thick_by_direct_absorption_percent": 31.0}, "ground_state": {"method": "r²SCAN", "program": "our DFT code", "energy_above_hull_meV_per_atom": 0, "magnetic_order_without_4f_moments": "none"}, "notes_on_the_results": {"notes": ["Every transition is moved up by 0.29 eV, which makes the least direct gap 1.22 eV, as in HSE06. The band gap in HSE06 is 1.20 eV, and without phonons nothing is absorbed between the two.", "The transition across r²SCAN's least direct gap, at Γ, is allowed: its Kane energy 2|p|²/m is 3.34 eV, as a mean over polarisations. That is summed over the 3 transitions within about 0.03 eV of the lowest.", "Up to 8 eV, the mean ε₂, smoothed by 0.1 eV, has peaks of 18 at 2.8 eV and 18 at 4.2 eV.", "Light of 589 nm lies above the direct gap, so the index there is the real part of a complex one, which we haven't tested and which can change fast with the wavelength. The index rises by 0.1091 from 656 to 486 nm, for an Abbe number of 30.3, which doesn't count, since the crystal absorbs at or near those wavelengths.", "Sunlight (AM1.5G) offers 40.2 mA/cm² above the band gap of 1.20 eV, of which a film 500 nm thick on a mirror, with no reflection at its front, absorbs 37.4. With only the radiative loss of a perfect absorber with that gap, a film's efficiency would be 31.0%.", "Spin–orbit coupling, which is left out, narrows the least direct gap by an estimated 0.06 eV, and may move the onsets by as much.", "The remaining notes are on the crystal's structure and ground state.", "Without spin–orbit coupling, a narrow gap in r²SCAN of a compound of Sb, Te, Hg or Tl can be too wide as well as too narrow."]}, "run_times": {"this_property": ["Our DFT code, HSE06 single point with band energies (3 atoms, 6×6×6 k-mesh, bands at 2 k-points): 26 s on 16 vCPUs (Intel Xeon).", "Our DFT code, HSE06 single point (3 atoms, 6×6×6 k-mesh): 13 s on 16 vCPUs (Intel Xeon).", "Our DFT code, r²SCAN single point with independent-particle optics (3 atoms, 432 k-points, 47 bands, k·p interpolation between the k-points): 30 s on 4 vCPUs (Intel Xeon).", "Our DFT code, r²SCAN single point with independent-particle optics (3 atoms, 432 k-points, 1 k-point for the optics, 16 empty bands): 10 s on 4 vCPUs (Intel Xeon).", "Together these used 13 vCPU-minutes."]}}